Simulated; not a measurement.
{"material": "amorphous Zr₅₄Ta₄₆ oxide", "family": "optical oxide films and glasses", "design": {"base": "Ta", "second": "Zr", "second_percent": 54, "third": null, "third_percent": 0, "fourth": null, "fourth_percent": 0}, "nominal_atomic_percent": {"O": 69.04, "Ta": 14.24, "Zr": 16.72}, "method": "One cell of this glass, which learned potentials quenched from the melt and DFT then relaxed. One cell's values scatter about the glass's. Springs kept the hot anions from pairing. So fast a quench leaves more disorder than a real glass has, and the composition may really crystallise or unmix. VASP then calculated the cells in r²SCAN+rVV10 at one k-point, without spin. A cell counts as relaxed if no force is over 0.15 eV/Å. A learned potential proposes how the ions follow a strain or a field, and directions in which it slides are pinned. That can leave one cell's modulus a fifth too high. The moduli are Voigt's averages, an upper bound. Neighbours are counted within 1.32 times the cation's usual distance to its three nearest anions, and their means are over the cations. The mean bond length averages each kind of bond's median. The formation energy is from the elements' crystals and molecules, whose runs had their own cutoff and k-meshes, with no correction. The electrons' responses are plain r²SCAN's. The spectrum is of independent electrons on a finer mesh, with the empty bands raised by HSE06's shift. Tauc's line is fitted where α is 30,000 to 200,000 per cm, and no gap is given where it ends well below the cells' lowest transitions. The index is at 633 nm, from ε∞ in a finite field, with that spectrum's dispersion.", "check_against_measurements": {"summary": "Against measurements on dense films and bulk glasses of oxides and oxynitrides, this method's mean error, and its root-mean-square error in a change, were: density 1% low and 5% (45 cases); Young's modulus 18% low and 21% (29 cases); index 1% high and 3% (34 cases); dielectric constant κ 3% low and 37% (76 cases); Tauc gap 13% low and 23% (31 cases, and 1 with no value). Over amorphous materials of all sorts, they were 1% high and 2% for 50 bond lengths, and 1% high and 13% for 53 coordination numbers. No formation energy or thermal conductivity was compared.", "properties": {"density": {"bar": "met", "least_change_taken_as_resolved": "12%"}, "Young's modulus": {"bar": "missed, with an error in a change of 21% (23% among films), against a bar of 11% and 64% for predicting no change", "least_change_taken_as_resolved": "26%"}, "refractive index": {"bar": "missed, with an error in a change of 4.1% among films, against a bar of 3.5% and 19% for predicting no change", "least_change_taken_as_resolved": "7%"}, "dielectric constant κ": {"bar": "missed, with an error in a change of 37% (45% among films), against a bar of 15% and 90% for predicting no change", "least_change_taken_as_resolved": "57%"}, "Tauc gap": {"bar": "missed, with an error in a change of 23%, against a bar of 9% and 39% for predicting no change", "least_change_taken_as_resolved": "26%"}, "mean bond length": {"bar": "missed, with an error in a change of 2.7% among films, against a bar of 2% and 22% for predicting no change", "least_change_taken_as_resolved": "4%"}, "mean coordination number": {"bar": "missed, with an error in a change of 13% (15% among films), against a bar of 10% and 69% for predicting no change", "least_change_taken_as_resolved": "17%"}}}, "known_limit": "In the comparison with measurements, five of nine films with much La or Zr had a calculated κ of 1.6 to 1.8 times the measured one, though two of LaLuO₃ had a third too little. So a rise in κ that comes from adding either may not be real.", "atoms_in_the_cell": {"O": 69, "Ta": 14, "Zr": 17}, "density_g_per_cm3": 6.776, "youngs_modulus_gpa": 126.527, "mean_coordination": 6.29, "mean_bond_length_angstrom": 2.071, "formation_energy_ev_per_atom": -3.372, "static_dielectric_constant": 22.05, "refractive_index": 2.172, "tauc_gap_ev": 4.883, "bulk_modulus_gpa": 116.868, "shear_modulus_gpa": 47.943, "electronic_dielectric_constant": 4.54, "hse06_gap_between_levels_at_gamma_ev": 4.7, "failures": [], "structure_from_the_learned_potential": {"cubic_cell_side_angstrom": 10.85, "positions_angstrom": {"O": [[5.241, 5.794, 9.413], [7.928, 0.811, 8.022], [7.889, 0.992, 5.51], [10.532, 7.52, 6.771], [2.629, 6.864, 3.454], [0.528, 10.198, 4.776], [4.704, 3.519, 6.861], [5.669, 10.788, 4.982], [6.04, 3.007, 4.518], [3.061, 6.032, 7.747], [10.832, 6.342, 1.555], [8.844, 4.104, 2.33], [7.697, 4.967, 10.67], [1.083, 3.065, 1.481], [2.96, 9.696, 3.707], [9.954, 4.265, 7.021], [5.121, 7.865, 3.604], [8.974, 1.099, 3.238], [8.322, 6.44, 7.97], [8.896, 2.935, 8.89], [5.117, 5.814, 1.35], [10.206, 4.172, 10.779], [5.407, 1.112, 7.299], [6.453, 0.901, 2.257], [4.104, 1.176, 3.314], [5.314, 0.908, 10.42], [9.155, 9.381, 3.515], [6.323, 5.627, 4.088], [6.871, 9.233, 2.498], [8.482, 6.837, 2.353], [0.335, 1.33, 9.665], [0.041, 7.338, 4.147], [4.245, 3.407, 10.731], [8.58, 6.509, 5.202], [7.267, 3.945, 6.839], [1.237, 5.429, 6.148], [2.599, 3.199, 8.059], [3.575, 3.869, 2.682], [0.992, 8.938, 2.354], [1.769, 8.573, 8.561], [10.025, 9.456, 9.192], [0.626, 4.409, 3.84], [3.223, 0.454, 8.846], [8.846, 3.546, 4.802], [3.255, 0.286, 6.018], [5.149, 9.093, 7.133], [9.266, 6.858, 10.366], [4.283, 8.905, 9.439], [10.355, 1.527, 5.862], [5.891, 6.387, 6.852], [1.898, 9.994, 10.754], [7.546, 8.803, 8.148], [9.36, 8.992, 0.988], [6.327, 3.395, 1.596], [0.104, 0.605, 1.39], [4.02, 5.137, 5.179], [6.233, 3.082, 9.36], [9.106, 9.756, 6.362], [7.2, 8.573, 5.516], [8.741, 1.815, 0.624], [1.138, 10.758, 7.412], [6.745, 7.856, 10.348], [1.437, 1.393, 3.514], [2.53, 2.85, 5.264], [3.031, 1.171, 0.82], [0.395, 5.876, 8.818], [7.739, 10.424, 10.62], [4.078, 9.771, 1.426], [2.337, 8.234, 6.079]], "Ta": [[3.888, 10.413, 10.508], [0.776, 10.338, 9.191], [1.794, 8.291, 4.25], [9.17, 5.391, 1.062], [8.444, 8.57, 10.105], [8.662, 7.776, 6.68], [5.735, 4.678, 10.813], [5.951, 4.84, 5.884], [10.249, 7.893, 2.399], [10.617, 2.167, 0.395], [2.857, 4.455, 6.67], [1.322, 6.916, 7.648], [1.86, 3.245, 3.183], [9.507, 10.81, 4.846]], "Zr": [[4.395, 5.919, 3.213], [7.516, 1.58, 9.784], [6.824, 10.417, 6.729], [4.385, 2.341, 8.77], [3.289, 9.661, 7.406], [5.738, 7.572, 8.607], [7.145, 7.562, 3.788], [1.435, 1.008, 5.634], [10.116, 5.093, 5.195], [9.377, 4.963, 8.91], [5.099, 10.002, 3.212], [1.985, 10.783, 2.069], [8.231, 10.617, 1.806], [8.686, 2.527, 6.807], [4.702, 1.71, 5.36], [4.761, 2.114, 1.587], [7.648, 2.729, 3.249]]}}, "structure_relaxed_by_dft": {"cubic_cell_side_angstrom": 10.833, "positions_angstrom": {"O": [[5.227, 5.768, 9.376], [7.903, 0.811, 8.016], [7.879, 0.993, 5.499], [10.509, 7.493, 6.763], [2.617, 6.85, 3.46], [0.533, 10.177, 4.76], [4.709, 3.518, 6.842], [5.665, 10.782, 4.977], [6.034, 3.014, 4.517], [3.072, 6.03, 7.732], [10.833, 6.331, 1.551], [8.849, 4.087, 2.319], [7.689, 4.956, 10.649], [1.076, 3.048, 1.478], [2.952, 9.691, 3.702], [9.943, 4.262, 7.018], [5.112, 7.853, 3.616], [8.964, 1.097, 3.244], [8.289, 6.437, 7.978], [8.897, 2.915, 8.906], [5.121, 5.829, 1.336], [10.2, 4.165, 10.76], [5.38, 1.101, 7.308], [6.441, 0.907, 2.263], [4.085, 1.194, 3.328], [5.306, 0.906, 10.406], [9.151, 9.359, 3.509], [6.319, 5.605, 4.053], [6.866, 9.214, 2.5], [8.476, 6.818, 2.348], [0.339, 1.325, 9.65], [0.034, 7.329, 4.148], [4.23, 3.399, 10.717], [8.55, 6.492, 5.195], [7.268, 3.934, 6.852], [1.239, 5.429, 6.145], [2.603, 3.188, 8.034], [3.572, 3.87, 2.673], [1.002, 8.917, 2.339], [1.768, 8.57, 8.549], [10.0, 9.442, 9.164], [0.617, 4.416, 3.826], [3.195, 0.447, 8.845], [8.832, 3.549, 4.797], [3.252, 0.295, 6.0], [5.138, 9.065, 7.098], [9.261, 6.847, 10.362], [4.275, 8.888, 9.411], [10.338, 1.53, 5.858], [5.905, 6.382, 6.807], [1.894, 9.978, 10.745], [7.524, 8.791, 8.132], [9.338, 8.976, 0.985], [6.318, 3.403, 1.585], [0.077, 0.594, 1.388], [4.026, 5.126, 5.165], [6.222, 3.085, 9.34], [9.098, 9.74, 6.358], [7.194, 8.575, 5.503], [8.709, 1.808, 0.651], [1.132, 10.746, 7.386], [6.725, 7.834, 10.324], [1.417, 1.394, 3.507], [2.512, 2.865, 5.243], [3.032, 1.162, 0.829], [0.403, 5.872, 8.824], [7.73, 10.401, 10.604], [4.094, 9.752, 1.428], [2.339, 8.22, 6.08]], "Ta": [[3.882, 10.384, 10.498], [0.778, 10.318, 9.169], [1.783, 8.283, 4.258], [9.169, 5.391, 1.056], [8.421, 8.559, 10.082], [8.64, 7.771, 6.674], [5.728, 4.668, 10.795], [5.968, 4.813, 5.854], [10.24, 7.889, 2.388], [10.585, 2.172, 0.386], [2.861, 4.45, 6.645], [1.328, 6.905, 7.647], [1.857, 3.245, 3.18], [9.489, 10.794, 4.836]], "Zr": [[4.381, 5.913, 3.193], [7.492, 1.581, 9.782], [6.807, 10.4, 6.719], [4.373, 2.334, 8.764], [3.294, 9.656, 7.392], [5.723, 7.537, 8.573], [7.14, 7.546, 3.782], [1.429, 1.01, 5.622], [10.11, 5.104, 5.191], [9.361, 4.958, 8.898], [5.088, 9.972, 3.215], [1.96, 10.773, 2.067], [8.222, 10.606, 1.804], [8.685, 2.512, 6.813], [4.694, 1.711, 5.351], [4.756, 2.113, 1.593], [7.653, 2.737, 3.249]]}}, "run_times": ["melt and quench on the learned potential PET-MAD-S 1.6 (with VASP's single points, to correct its pressure), 6 runs (97 to 100 atoms): 4,571 to 6,487 s each on 4 vCPUs (AMD EPYC, Intel Xeon).", "r²SCAN+rVV10 relaxation in VASP, 6 runs (97 to 100 atoms): 451 to 1,132 s each on 16 vCPUs (AMD EPYC, Intel Xeon).", "r²SCAN response to a field in VASP, 4 runs (97 to 100 atoms): 1,286 to 4,503 s each on 16 vCPUs (AMD EPYC, Intel Xeon).", "r²SCAN+rVV10 force constants in VASP, 4 runs (97 to 100 atoms): 523 to 676 s each on 16 vCPUs (AMD EPYC, Intel Xeon).", "r²SCAN+rVV10 elastic constants in VASP, 5 runs (97 to 100 atoms): 746 to 2,002 s each on 16 vCPUs (AMD EPYC, Intel Xeon).", "HSE06 levels in VASP, 4 runs (97 to 100 atoms): 162 to 438 s each on 16 vCPUs (AMD EPYC, Intel Xeon).", "r²SCAN optical spectrum in VASP, 4 runs (97 to 100 atoms): 842 to 1,403 s each on 16 vCPUs (AMD EPYC, Intel Xeon).", "r²SCAN response to a field in VASP (again, by damped steps, as the Born charges had missed their sum rule) (100 atoms): 2,277 s on 16 vCPUs (Intel Xeon).", "r²SCAN+rVV10 elastic constants in VASP, with no result: 1,248 s on 16 vCPUs (AMD EPYC)."]}